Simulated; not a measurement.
{"formula": "BaZn(CN2)2", "space_group": "Pbca", "property": "refractive index and optical absorption", "method": {"name": "r²SCAN by independent particles, moved to HSE06's gap, without excitons, local fields, phonons or spin–orbit coupling", "program": "dft", "known_error": "In our tests on 54 crystals with direct gaps over 1.2 eV, it missed the refractive index measured below the gap by 3% on average, while Abbe numbers were about a quarter too high, and absorption near the edge was often only half the measured."}, "notes": ["Local fields, which are strong in a molecule or a molecular ion, would lower the index most along its bonds, and can halve the birefringence.", "The remaining notes are on the crystal's structure and ground state.", "The gap in r²SCAN is typically 20 to 30% too narrow, by our tests."], "structure": {"cell": {"a": 6.882, "b": 11.915, "c": 11.934}, "sites": [["Ba", "8c", 0.0385, 0.1599, 0.1283], ["Zn", "8c", 0.2217, 0.5816, 0.8753], ["C", "8c", 0.0209, 0.1122, 0.4245], ["C", "8c", 0.0967, 0.6329, 0.6699], ["N", "8c", 0.0086, 0.5809, 0.5973], ["N", "8c", 0.0917, 0.6523, 0.0068], ["N", "8c", 0.132, 0.0763, 0.3519], ["N", "8c", 0.1861, 0.6841, 0.7428]], "relaxed_in": "r²SCAN", "starting_structure": "a measured one from the Crystallography Open Database"}, "values": {"refractive_index_at_long_wavelengths": 1.87, "electronic_permittivity": 3.51, "refractive_index_at_589_nm": 1.91, "refractive_index_at_589_nm_by_polarisation": {"along a": 1.91, "along b": 1.82, "along c": 2.0}, "birefringence_at_long_wavelengths": 0.169, "birefringence_at_589_nm": 0.184, "abbe_number": 34, "onset_of_direct_absorption_at_1_per_μm_eV": 5.3, "onset_above_band_gap_eV": 0.31, "onset_of_direct_absorption_at_10_per_μm_eV": 5.83, "direct_absorption_at_589_nm_per_μm": 0, "efficiency_of_an_ideal_solar_cell_0.5_μm_thick_by_direct_absorption_percent": 0.0}, "ground_state": {"method": "r²SCAN", "program": "dft", "energy_above_hull_meV_per_atom": 0, "magnetic_order": "none"}, "notes_on_the_results": {"notes": ["Every transition is moved up by 0.97 eV, which makes the least direct gap 5.09 eV, as in HSE06. The band gap in HSE06 is 4.99 eV, and without phonons nothing is absorbed between the two.", "The transition across r²SCAN's least direct gap, at Γ, is forbidden or nearly so: its Kane energy 2|p|²/m is under 0.01 eV. The first transition at that point whose mean Kane energy is 1 eV or more lies 0.93 eV higher.", "The polarisations' onsets lie close together: their spread, from where one reaches 1 per μm to where all do, is 0.07 eV.", "Up to 12 eV, the mean ε₂, smoothed, has a peak of 5.8 at 7.3 eV.", "The onsets share the error of HSE06's gap. In our tests on crystals other than halides to which it gave 4 to 6 eV, HSE06 missed 14 measured band gaps by 0.4 eV on average, nearly always too narrow, and 28 edges of absorption by as much, either way."]}, "run_times": {"this_property": ["HSE06 single point with band energies (64 atoms, 8 k-points, bands at 5 k-points): 48 s on 32 vCPUs (AMD EPYC).", "r²SCAN single point with independent-particle optics, 2 runs (64 atoms, 16 k-points): 42 s (1 k-point for the optics, 154 empty bands) and 30 min (242 empty bands) on 16 vCPUs (AMD EPYC).", "Together these used 8.5 vCPU-hours."]}}